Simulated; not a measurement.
{"formula": "Hg0.867V0.133Se", "space_group": "F-43m", "property": "random alloy", "of": {"alloy": "Hg1-xVxSe", "x": 0.133}, "method": {"name": "r²SCAN+rVV10 on a special quasirandom cell of 60 atoms, at 0 K and without the entropy of mixing", "program": "The DFT code, and icet 4.0 for the arrangement", "known_error": "We have no test on such alloys, and in our tests on eight alloys of two metals, the mixing energy missed the measured or fitted one by 17 meV per atom on average, and by 48 in Cu–Au."}, "notes": ["The cell's spins were started in the ferromagnetic order that was found for VSe. No other start was tried, so a lower state may exist, and a real alloy's spins may be disordered. The mixing energy is taken from each end member's own lowest state, which for HgSe has no moments.", "In our tests on metals, r²SCAN made strong magnets' moments 14% too large on average, and gave moments to many that have no magnetic order, which can also shift a mixing energy.", "Without a U, r²SCAN's gap in a compound with moments on an open d shell can be several times too narrow, or missing.", "The cell holds only 4 V atoms, so it is a rough stand-in for a random alloy.", "The distances are means over each shared site's 4 nearest atoms."], "caution": "Some of these results are doubtful; see the notes after them.", "values": {"mixing_energy_meV_per_atom": 2.5, "interaction_parameter_eV_per_shared_site": 0.042, "formation_energy_eV_per_atom": -0.278, "net_spin_moment_μB_per_atom": 0.19, "mean_sizes_of_spin_moments_in_atomic_spheres_μB": {"V": 2.21}, "density_g_per_cm3": 7.6, "volume_Å3_per_atom": 28.35, "volume_above_vegards_law_percent": 0.4, "mean_nearest_neighbour_distances_Å": {"Hg–Se": 2.67, "V–Se": 2.48}}, "structure": {"cell": {"a": 6.099}, "sites": [[{"Hg": 0.867, "V": 0.133}, "4a", 0, 0, 0], ["Se", "4c", 0.25, 0.25, 0.25]], "relaxed_in": "r²SCAN+rVV10", "starting_structure": "one between the relaxed HgSe and VSe, both begun in the structure of HgSe, which is a measured one from the Crystallography Open Database"}, "ground_state": {"method": "r²SCAN+rVV10", "program": "dft", "energy_above_hull_meV_per_atom": 94}, "notes_on_the_results": {"notes": ["By a learned potential, VSe would distort in this structure and gain 18 meV per atom. Its energy and volume leave that out, while the alloy's cell was free to distort, so the mixing energy may be too low, and the departure from Vegard's law may be the distortion's.", "Among measured and predicted phases the hull is of HgSe (P3_221), V3Se4 (C2/m) and Hg, and lies 92 meV per atom below the end members in this structure, from which the mixing energy is taken.", "The mixing energy takes the end members on the cell's own k-points, and would be 2.4 meV per atom with them on their usual meshes. In our tests on small cells of metals, the k-points left errors of up to 4 meV per atom in the mixing energy.", "The structure is the supercell's average, in HgSe's symmetry, and the atoms lie up to 0.31 Å from its sites. A learned potential took the relaxation's first steps, and DFT finished it.", "The formation energy is relative to solid Hg, bcc V and trigonal Se.", "The HgSe on the hull lies 24 meV per atom below its usual form, which is in space group F-43m (COD 9000047)."]}, "run_times": {"this_property": ["The learned potential PET-MAD, first guess at the structure, which DFT may not use (2 atoms): 10 s on 4 vCPUs (Intel Xeon).", "r²SCAN+rVV10 single point, 4 runs (2 atoms): from 5 s (6×6×6 k-mesh, spin-polarised) to 7 s (1,024 k-points, spin-polarised, light settings) on 4 vCPUs (AMD EPYC), summing to 22 s.", "r²SCAN+rVV10 relaxation, 2 runs (2 atoms): 11 s (12×12×12 k-mesh, 5 steps) and 12 s (15×15×15 k-mesh, 3 steps) on 4 vCPUs (AMD EPYC).", "r²SCAN+rVV10 single point with band energies, 3 runs (2 atoms, 9×9×9 k-mesh): from 5 s (bands at 2 k-points) to 9 s (bands at 413 k-points) on 4 vCPUs (AMD EPYC), summing to 21 s.", "r²SCAN+rVV10 single point with density of states (2 atoms, 13×13×13 k-mesh): 7 s on 4 vCPUs (AMD EPYC).", "r²SCAN+rVV10+SOC single point with density of states (2 atoms, 13×13×13 k-mesh): 27 s on 4 vCPUs (AMD EPYC).", "r²SCAN+rVV10+SOC single point with band energies (2 atoms, 13×13×13 k-mesh, bands at 7 k-points): 14 s on 4 vCPUs (AMD EPYC).", "The learned potential PET-OMat, first guess at the structure, which DFT may not use (2 atoms): 8 s on 4 vCPUs (AMD EPYC).", "r²SCAN+rVV10 single point, 14 runs: from 3 s (2 atoms, 11×11×11 k-mesh, spin-polarised, light settings) to 49 s (2 atoms, 1,920 k-points, spin-polarised) on 4 vCPUs, summing to 3.1 min.", "r²SCAN+rVV10 single point, 4 runs (spin-polarised): from 9 s (8 atoms, 432 k-points, light settings) to 16 min (60 atoms, 4×4×4 k-mesh) on 16 vCPUs, summing to 16 min.", "r²SCAN+rVV10 relaxation, 3 runs (2 atoms, spin-polarised): from 10 s (9×9×9 k-mesh, 2 steps) to 19 s (2,000 k-points, 5 steps) on 4 vCPUs (Intel Xeon), summing to 43 s.", "r²SCAN+rVV10 relaxation, 6 runs (spin-polarised): from 9 s (8 atoms, 256 k-points, 5 steps) to 15 min (60 atoms, 3×3×3 k-mesh, 7 steps) on 16 vCPUs, summing to 17 min.", "r²SCAN+rVV10 single point with band energies, 2 runs (2 atoms, 16×16×16 k-mesh, spin-polarised): 8 s (bands at 145 k-points) and 13 s (bands at 10 k-points) on 4 vCPUs.", "The learned potential PET-OMat, relaxations of the shaken end members, with the choice of their supercell (60 atoms): 1.7 min on 4 vCPUs (AMD EPYC).", "icet and the learned potential PET-OMat, search for a special quasirandom structure, and its relaxation to start DFT from (60 atoms): 31 s on 4 vCPUs (AMD EPYC).", "Together these used 9.5 vCPU-hours.", "Of these, the runs added for a random alloy's supercell (methods run: a learned potential, r²SCAN+rVV10) used 9.4 vCPU-hours.", "A calculation may also rest on runs that weren't added for it.", "Its runs, timed or not, include those on its pure end members."]}}